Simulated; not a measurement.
{"material": "Rh(001) on Y₂Si₂O₇(111) (thortveitite structure)", "family": "metal films on oxides and halides", "design": {"metal": "Rh(001)", "substrate": "Y2Si2O7(111)"}, "interface": "Rh(001) on Y₂Si₂O₇(111) (thortveitite structure)", "metal_structure": "fcc", "model": "A clean film on a clean face, at 0 K. It is strained to a common cell with at least six of its atoms to a layer, and never to a smaller one or a multiple of that, even where the two lattices match, so it usually meets the face at many different sites. The work of adhesion is the work to part them, or twice the metal's surface energy if that is less. The contact angle follows from it by the Young–Dupré equation.", "method": "r²SCAN+rVV10 with PAW at 450 eV, in the DFT code. The learned potential PET-MAD searched for the face's reconstruction and the film's placing, and DFT relaxed the lowest that it found, with the ceramic's lower half held and the film's outer layers rigid. There is no dipole correction. Each material's crystal and surface energy, and an insulator's band edges, were calculated once beforehand, and aren't among this design's timed runs.", "check_against_measurements": {"summary": "The work of adhesion was compared with published wetting, mostly read at second hand (Harding 1970, Ogino 1973, Li 1992, Gladkikh 2015, and others). Nearly all is of liquid drops, whose works were divided by 0.78, the median ratio of the liquids' measured tensions to the calculated surface energies. On 46 pairs, changes were 0.73 J/m² off, against 0.84 for predicting none, but changes of substrate alone were no better than predicting none, and Fe, Co and Ni on silica came out about 1 J/m² too low. So the least change is supported only for a change of metal. A single contact angle, fitted to all pairs, does better, at 0.60. Pairs that reacted in the laboratory were left out, though some are allowed here, such as Ti on MgO. The angle was not scored, and the height and the barrier are unchecked. Three pairs that were found later, on Y₂O₃ and BaTiO₃, were missed by 0.4 to 0.6 J/m², and leave those figures nearly as they are. Only 16 of the listed crystals were compared, so the rest are unchecked, as are films of Sb, Bi and compounds.", "properties": {"work of adhesion": {"bar": "missed, with an error in a change of 0.73 J/m² where at most 0.45 was allowed, and 73% of signs right where 80% were needed", "least_change_taken_as_resolved": "0.8 J/m²"}}, "failed": {"a work of adhesion's change between two substrates": "an error in a change of 0.68 J/m², against a bar of 0.45 and 0.60 for predicting no change"}}, "known_limit": "The work to part is the strained film's, while the metal's surface energy is the unstrained one. The contact angle, the cap on the work of adhesion and any interface energy therefore mix the two, and may be biased where the strain changes the film's area by over 5%, as it does in this cell. The size of that bias wasn't calculated.", "work_of_adhesion_J_per_m2": 1.13, "work_to_part_J_per_m2": 1.13, "work_to_part_before_sides_relax_J_per_m2": 1.46, "work_to_part_by_PET_MAD_J_per_m2": 0.65, "given_back_as_sides_relax_J_per_m2": {"film": 0.09, "ceramic": 0.24}, "contact_angle_degrees": 129, "metal_surface_energy_J_per_m2": 3.08, "ceramic_surface_energy_mean_of_both_faces_J_per_m2": 1.54, "first_layer_above_highest_ceramic_atom_angstrom": 1.73, "first_layer_to_nearest_ceramic_atom": {"Rh–O": {"least_angstrom": 2.1, "mean_angstrom": 2.74, "film_atoms": 13, "film_atoms_near_the_least": 5, "near_means_within_angstrom": 0.35}, "Rh–Y": {"least_angstrom": 2.74, "mean_angstrom": 3.51, "film_atoms": 13, "film_atoms_near_the_least": 3, "near_means_within_angstrom": 0.35}, "Rh–Si": {"least_angstrom": 3.09, "mean_angstrom": 3.7, "film_atoms": 13, "film_atoms_near_the_least": 4, "near_means_within_angstrom": 0.35}}, "in_the_top_angstrom_of_a_cell_of_the_bare_face": "3 O, 1 Y and 1 Si", "area_angstrom2": 87.5, "film_principal_strains": [0.0018, -0.0638], "angle_as_laid_between_film_shortest_in_plane_bond_and_face_shortest_repeat_degrees": 27.3, "k_mesh": [5, 2, 1], "electron_barrier_with_HSE06_edges_eV": 2.75, "ceramic_HSE06_gap_on_its_mesh_eV": 6.62, "barrier_range_over_the_middle_atoms_eV": 0.74, "barrier_definition": "The bulk's HSE06 conduction edge, lined up on the electrostatic potential at the slab's middle atoms, less the slab's r²SCAN+rVV10 Fermi level. The range is the span of those atoms' line-ups. That span is between single sites of a thin, relaxed slab, and isn't the mean's error. In 173 test designs the innermost atoms alone moved the mean by at most about 0.25 eV.", "bulk_HSE06_and_r2SCAN_edges_seconds_on_16_CPUs": 20, "crystals": ["Y₂Si₂O₇ is indexed in C2/m, with a = 6.875 Å, b = 8.963 Å, c = 4.717 Å, β = 101.7°, as DFT relaxed it. It started from the Crystallography Open Database's entry 2013549, which PET-MAD relaxed first."], "structure_relaxed_by_PET_MAD": {"cell_angstrom": [[5.648, 0.0, 0.0], [-1.759, 15.489, 0.0], [0.0, 0.0, 27.417]], "elements": ["O", "O", "Y", "Y", "O", "O", "Si", "Si", "O", "O", "O", "O", "O", "O", "Si", "Si", "O", "O", "Y", "Y", "O", "O", "O", "O", "Y", "Y", "O", "O", "Si", "Si", "O", "O", "O", "O", "O", "O", "Si", "Si", "O", "O", "Y", "Y", "O", "O", "O", "O", "Y", "Y", "O", "O", "Si", "Si", "O", "O", "O", "O", "O", "O", "Si", "Si", "O", "O", "Y", "Y", "O", "O", "Rh", "Rh", "Rh", "Rh", "Rh", "Rh", "Rh", "Rh", "Rh", "Rh", "Rh", "Rh", "Rh", "Rh", "Rh", "Rh", "Rh", "Rh", "Rh", "Rh", "Rh", "Rh", "Rh", "Rh", "Rh", "Rh", "Rh", "Rh", "Rh", "Rh", "Rh", "Rh", "Rh", "Rh", "Rh", "Rh", "Rh", "Rh", "Rh", "Rh", "Rh", "Rh", "Rh", "Rh", "Rh", "Rh", "Rh", "Rh", "Rh", "Rh", "Rh", "Rh"], "positions_angstrom": [[1.172, 7.568, 5.5], [0.292, 15.313, 5.5], [1.743, 5.251, 6.072], [0.864, 12.995, 6.072], [0.054, 3.976, 5.797], [-0.826, 11.721, 5.797], [3.179, 0.519, 6.473], [2.3, 8.263, 6.473], [2.315, 14.664, 6.782], [3.194, 6.92, 6.782], [4.451, 1.606, 6.3], [3.572, 9.35, 6.3], [3.159, 3.855, 6.63], [2.28, 11.599, 6.63], [4.641, 3.266, 6.777], [3.761, 11.01, 6.777], [2.208, 1.176, 7.596], [1.328, 8.92, 7.596], [-0.486, 7.64, 7.173], [-1.365, 15.384, 7.173], [0.812, 6.021, 7.923], [-0.067, 13.765, 7.923], [5.217, 3.315, 8.317], [4.338, 11.06, 8.317], [1.426, 2.353, 9.202], [0.546, 10.097, 9.202], [5.523, 0.644, 9.217], [4.643, 8.388, 9.217], [1.464, 5.828, 9.404], [0.585, 13.572, 9.404], [2.34, 4.454, 9.479], [1.461, 12.198, 9.479], [2.429, 7.075, 9.834], [1.55, 14.82, 9.834], [3.398, 1.917, 10.193], [2.517, 9.648, 10.36], [4.279, 0.561, 10.249], [3.42, 8.281, 10.296], [0.213, 5.731, 10.475], [-0.688, 13.465, 10.427], [4.312, 3.965, 10.301], [3.434, 11.744, 10.27], [0.457, 2.912, 11.257], [-0.42, 10.748, 11.264], [4.909, 0.31, 11.73], [4.061, 8.049, 11.798], [-0.322, 6.417, 12.56], [-1.196, 14.215, 12.439], [3.568, 5.117, 12.005], [2.663, 12.851, 11.989], [1.11, 2.941, 12.745], [-0.119, 10.876, 12.858], [2.631, 2.503, 12.826], [0.99, 9.857, 13.367], [1.182, 4.577, 13.22], [0.378, 12.45, 13.222], [1.753, 6.982, 12.88], [0.823, 14.847, 12.806], [2.518, 5.567, 13.142], [1.669, 13.48, 13.091], [0.163, 2.112, 13.778], [-1.503, 10.715, 13.698], [3.868, 1.045, 13.63], [2.811, 8.901, 13.549], [3.584, 5.941, 14.33], [2.83, 14.087, 14.104], [2.548, 26.587, 15.831], [3.596, 28.969, 16.17], [2.827, 20.596, 16.11], [3.819, 23.055, 16.127], [4.889, 25.431, 16.121], [0.284, 27.828, 16.185], [3.081, 14.807, 16.093], [4.176, 17.274, 15.874], [5.21, 19.567, 16.171], [0.509, 21.964, 16.105], [1.578, 24.265, 16.272], [6.328, 15.86, 16.206], [1.742, 18.233, 16.169], [0.912, 26.042, 18.048], [1.942, 28.391, 18.085], [1.15, 20.069, 18.105], [2.196, 22.45, 18.084], [3.244, 24.852, 18.098], [4.228, 27.211, 18.02], [1.395, 14.118, 18.066], [2.459, 16.508, 17.996], [3.454, 18.918, 18.012], [4.503, 21.283, 18.018], [5.517, 23.641, 18.059], [4.695, 15.274, 18.078], [5.736, 17.668, 18.06], [2.58, 26.626, 20.023], [3.613, 29.009, 20.023], [2.822, 20.669, 20.023], [3.855, 23.052, 20.023], [4.888, 25.435, 20.023], [0.272, 27.817, 20.023], [3.064, 14.712, 20.023], [4.097, 17.094, 20.023], [5.13, 19.477, 20.023], [0.514, 21.86, 20.023], [1.547, 24.243, 20.023], [6.404, 15.903, 20.023], [1.789, 18.286, 20.023], [0.91, 26.03, 21.917], [1.943, 28.413, 21.917], [1.152, 20.073, 21.917], [2.185, 22.456, 21.917], [3.217, 24.839, 21.917], [4.25, 27.222, 21.917], [1.394, 14.116, 21.917], [2.427, 16.499, 21.917], [3.459, 18.882, 21.917], [4.492, 21.265, 21.917], [5.525, 23.647, 21.917], [4.734, 15.307, 21.917], [5.767, 17.69, 21.917]]}, "structure_relaxed_by_DFT": {"cell_angstrom": [[5.648, 0.0, 0.0], [-1.759, 15.489, 0.0], [0.0, 0.0, 27.417]], "elements": ["O", "O", "Y", "Y", "O", "O", "Si", "Si", "O", "O", "O", "O", "O", "O", "Si", "Si", "O", "O", "Y", "Y", "O", "O", "O", "O", "Y", "Y", "O", "O", "Si", "Si", "O", "O", "O", "O", "O", "O", "Si", "Si", "O", "O", "Y", "Y", "O", "O", "O", "O", "Y", "Y", "O", "O", "Si", "Si", "O", "O", "O", "O", "O", "O", "Si", "Si", "O", "O", "Y", "Y", "O", "O", "Rh", "Rh", "Rh", "Rh", "Rh", "Rh", "Rh", "Rh", "Rh", "Rh", "Rh", "Rh", "Rh", "Rh", "Rh", "Rh", "Rh", "Rh", "Rh", "Rh", "Rh", "Rh", "Rh", "Rh", "Rh", "Rh", "Rh", "Rh", "Rh", "Rh", "Rh", "Rh", "Rh", "Rh", "Rh", "Rh", "Rh", "Rh", "Rh", "Rh", "Rh", "Rh", "Rh", "Rh", "Rh", "Rh", "Rh", "Rh", "Rh", "Rh", "Rh", "Rh"], "positions_angstrom": [[1.172, 7.568, 5.5], [0.292, 15.313, 5.5], [1.743, 5.251, 6.072], [0.864, 12.995, 6.072], [0.054, 3.976, 5.797], [-0.826, 11.721, 5.797], [3.179, 0.519, 6.473], [2.3, 8.263, 6.473], [2.315, 14.664, 6.782], [3.194, 6.92, 6.782], [4.451, 1.606, 6.3], [3.572, 9.35, 6.3], [3.159, 3.855, 6.63], [2.28, 11.599, 6.63], [4.641, 3.266, 6.777], [3.761, 11.01, 6.777], [2.208, 1.176, 7.596], [1.328, 8.92, 7.596], [-0.486, 7.64, 7.173], [-1.365, 15.384, 7.173], [0.812, 6.021, 7.923], [-0.067, 13.765, 7.923], [5.217, 3.315, 8.317], [4.338, 11.06, 8.317], [1.426, 2.353, 9.202], [0.546, 10.097, 9.202], [5.523, 0.644, 9.217], [4.643, 8.388, 9.217], [1.464, 5.828, 9.404], [0.585, 13.572, 9.404], [2.34, 4.454, 9.479], [1.461, 12.198, 9.479], [2.429, 7.075, 9.834], [1.55, 14.82, 9.834], [3.4, 1.918, 10.161], [2.518, 9.643, 10.38], [4.277, 0.563, 10.244], [3.424, 8.276, 10.298], [0.206, 5.731, 10.462], [-0.691, 13.461, 10.424], [4.312, 3.965, 10.309], [3.447, 11.744, 10.286], [0.441, 2.905, 11.228], [-0.388, 10.712, 11.268], [4.919, 0.32, 11.716], [4.08, 8.047, 11.786], [-0.326, 6.423, 12.576], [-1.2, 14.242, 12.466], [3.581, 5.131, 11.987], [2.67, 12.862, 11.955], [1.099, 2.937, 12.715], [-0.142, 10.893, 12.872], [2.627, 2.515, 12.743], [0.953, 9.912, 13.512], [1.166, 4.577, 13.174], [0.362, 12.472, 13.172], [1.75, 6.992, 12.788], [0.828, 14.865, 12.694], [2.493, 5.572, 13.083], [1.65, 13.5, 13.023], [0.158, 2.115, 13.752], [-1.552, 10.753, 13.662], [3.846, 1.064, 13.596], [2.8, 8.922, 13.491], [3.502, 5.928, 14.317], [2.788, 14.098, 14.056], [2.528, 26.67, 15.861], [3.594, 29.041, 16.094], [2.84, 20.653, 16.006], [3.827, 23.088, 16.073], [4.852, 25.455, 15.971], [0.246, 27.842, 16.113], [3.06, 14.787, 16.022], [4.116, 17.203, 15.877], [5.14, 19.534, 16.112], [0.475, 21.954, 16.035], [1.553, 24.284, 16.181], [6.359, 15.927, 16.126], [1.756, 18.305, 16.116], [0.881, 26.062, 17.964], [1.93, 28.413, 17.99], [1.137, 20.104, 18.01], [2.18, 22.488, 17.998], [3.227, 24.88, 18.0], [4.217, 27.243, 17.954], [1.38, 14.147, 17.99], [2.437, 16.536, 17.942], [3.439, 18.93, 17.982], [4.48, 21.297, 17.963], [5.506, 23.67, 17.989], [4.69, 15.321, 17.986], [5.739, 17.709, 17.991], [2.565, 26.653, 19.949], [3.598, 29.036, 19.949], [2.807, 20.696, 19.949], [3.84, 23.079, 19.949], [4.873, 25.462, 19.949], [0.258, 27.844, 19.949], [3.049, 14.739, 19.949], [4.082, 17.121, 19.949], [5.115, 19.504, 19.949], [0.5, 21.887, 19.949], [1.532, 24.27, 19.949], [6.39, 15.93, 19.949], [1.774, 18.313, 19.949], [0.895, 26.057, 21.843], [1.928, 28.44, 21.843], [1.137, 20.1, 21.843], [2.17, 22.483, 21.843], [3.203, 24.866, 21.843], [4.236, 27.249, 21.843], [1.379, 14.143, 21.843], [2.412, 16.526, 21.843], [3.445, 18.909, 21.843], [4.478, 21.292, 21.843], [5.51, 23.674, 21.843], [4.72, 15.334, 21.843], [5.752, 17.717, 21.843]]}, "run_times": ["search of a film's placings with PET-MAD (118 atoms): 92 s on 16 vCPUs (Intel Xeon).", "r²SCAN+rVV10 relaxation of a slab, 5 runs (52 to 118 atoms): 30 to 655 s each on 16 vCPUs (AMD EPYC, Intel Xeon).", "r²SCAN+rVV10 levels of a slab (118 atoms): 101 s on 16 vCPUs (AMD EPYC)."]}